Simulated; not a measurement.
{"formula": "Ca2TaWO6", "space_group": "P2_1/c", "property": "band gap", "method": {"name": "HSE06, without phonons or spin–orbit coupling", "program": "dft", "known_error": "In our one test on a magnet of a 4d or 5d metal HSE06's gap was about 2 eV wider than the measured one, and in 44 magnetic insulators of 3d metals it missed by 0.7 eV on average."}, "notes": ["Whether the gap is direct is judged in the zone of the magnetic cell, which is twice as large as the crystal's primitive cell and folds its bands.", "Spin–orbit coupling, which is left out, may change this gap.", "An atomic sphere holds only a third to three quarters of a 4d or 5d ion's spin.", "The remaining notes are on the crystal's structure and ground state.", "A non-collinear magnetic order, of which none was calculated, may be lower.", "The gap in r²SCAN+U may be too narrow, but a U on Mo or W can also open a gap in a crystal that is really a metal.", "The magnetic orders were compared without spin–orbit coupling, which is strong on W, and can change which is lowest.", "r²SCAN+U can choose the wrong magnetic order, or give one to a crystal that really has none."], "caution": "Some of these results are doubtful; see the notes after them.", "values": {"band_gap_eV": 1.92, "gap_type": "indirect", "least_direct_gap_eV": 2.0, "band_gap_with_spin_orbit_eV": null, "sizes_of_the_largest_moments_within_atomic_spheres_μB": {"W": 1.37}}, "structure": {"cell": {"a": 5.483, "b": 5.69, "c": 9.558, "beta": 124.64}, "sites": [["Ca", "4e", 0.266, 0.0522, 0.7528], ["Ta", "2a", 0, 0, 0], ["W", "2d", 0.5, 0, 0.5], ["O", "4e", 0.1418, 0.0389, 0.2418], ["O", "4e", 0.2481, 0.7132, 0.0568], ["O", "4e", 0.3393, 0.1934, 0.0464]], "relaxed_in": "r²SCAN+U (U = 3 eV on W)", "starting_structure": "a calculated one from the Alexandria database"}, "ground_state": {"method": "r²SCAN+U", "program": "dft", "energy_above_hull_meV_per_atom": 65, "band_gap_eV": 2.36, "band_gap_with_spin_orbit_eV": 2.19, "magnetic_order": "antiferromagnetic"}, "notes_on_the_results": {"notes": ["HSE06 can hold up moments and open a false gap in a compound of a 4d or 5d metal that is really a metal, as many ruthenates and molybdates are.", "HSE06 with spin–orbit coupling isn't set up here for magnets. The change that the coupling makes in r²SCAN+U would leave a gap of 1.76 eV, but what it does to this partly filled shell there needn't hold in HSE06.", "The remaining notes are on the crystal's structure and ground state.", "The lowest calculated mixture of competing phases rests on the fitted energy of W, with which that metal's compounds are usually off by 0.1 eV for each of its atoms, and seldom by over 0.3. Alloys and other metal-rich compounds of W are left out in r²SCAN+U, and one of them might lower the mixture.", "In rougher runs, whose k-points may differ, another magnetic order lies only 1.1 meV per W above the one that is given, and has a gap in r²SCAN+U that is about 0.3 eV narrower.", "The ground state's band edges weren't searched for again with spin–orbit coupling, so its gap with that may be too wide."]}, "run_times": {"this_property": ["HSE06 single point with band energies (40 atoms, 18 k-points, bands at 7 k-points, spin-polarised): 1.8 min on 32 vCPUs (AMD EPYC).", "PBEsol+U single point (40 atoms, 6 k-points, spin-polarised): 16 s on 4 vCPUs (AMD EPYC).", "HSE06 single point (40 atoms, 18 k-points, spin-polarised): 80 s on 16 vCPUs (AMD EPYC).", "Together these used 80 vCPU-minutes."]}}